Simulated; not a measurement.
{"formula": "BaSrGa2", "space_group": "P4/mmm", "property": "optical response and colour of a metal", "method": {"name": "r²SCAN", "program": "dft", "known_error": "In our tests on 21 metals, its reflectance near 633 nm missed the measured one by 4 percentage points in the median, but by 19 to 28 in copper, TiN and AuAl₂, and in an earlier test by 38 in VN."}, "notes": ["The spectrum is that of independent particles, without local fields or spin–orbit coupling. The free electrons' damping isn't calculated, but taken as 0.1 eV. The transitions between bands are smeared by 0.1 eV, and their lifetimes, which would smooth peaks and dips, are left out.", "A reflectance is a flat surface's at normal incidence, and the colour is that of its mirror reflection in daylight. They and ε are means over polarisations. The film is free-standing and has that mean ε, and the sunlight is AM1.5G. The sphere is far smaller than the wavelength, and a value for a range is a mean over photon energy. The dip is the lowest clear local minimum from 390 to 750 nm, and its place is only rough.", "The lowest plasmon is taken as the first energy at which ε₁ rises through zero with an ε₂ under 2, or under 5 if that zero is sharp. The strongest peak of energy loss can lie far higher."], "structure": {"cell": {"a": 4.018, "c": 7.817}, "sites": [["Ba", "1a", 0, 0, 0], ["Sr", "1b", 0, 0, 0.5], ["Ga", "2h", 0.5, 0.5, 0.2884]], "relaxed_in": "r²SCAN", "starting_structure": "a calculated one from the Alexandria database"}, "values": {"unscreened_plasma_energy_of_free_electrons_eV": 4.61, "least_unscreened_plasma_energy_over_polarisations_eV": 3.23, "polarisation_of_plasmon_and_onset": "across c", "lowest_plasmon_eV": 3.89, "interband_onset_eV": null, "width_of_clear_window_above_plasmon_eV": 0.0, "reflectance_percent": {"450 nm": 60, "550 nm": 59, "633 nm": 58, "650 nm": 58}, "permittivity_at_633_nm": {"ε1": -5.8, "ε2": 15}, "dip_in_reflectance": {"wavelength_nm": 630, "reflectance_percent": 58}, "interband_ε2": {"0.5 eV": 29, "0.75 eV": 25, "1 eV": 24, "1.25 eV": 20, "1.5 eV": 19, "2 eV": 14, "3 eV": 6.1, "5 eV": 4.4}, "plasmonic_quality_−ε1/ε2_at_633_nm": 0.39, "colour_CIELAB": {"L*": 82, "a*": -2, "b*": -1, "C*": 2}, "sunlight_absorbed_by_an_opaque_piece_percent": 37, "daylight_through_a_10_nm_film_percent": 32, "width_of_hyperbolic_range_eV": 0.0, "absorption_of_a_small_sphere_in_water_um2_per_um3": {"400 to 700 nm": 28, "700 to 1350 nm": 7.0}, "mean_interband_ε2_from_800_to_2500_nm": 23}, "ground_state": {"method": "r²SCAN", "program": "dft", "energy_above_hull_meV_per_atom": 113, "magnetic_order": "none"}, "notes_on_the_results": {"notes": ["The free electrons' plasma energy is 4.61 eV (5.2 across c and 3.2 along c). The plasmon is given for light polarised across c, where the crystal conducts best. With the transitions between bands, the lowest plasmon lies at 3.89 eV, where that polarisation's ε₁ rises through zero and ε₂, with the free electrons' part, is 3.0. With such a loss a zero counts only if its width is under a fifth of its energy, and this one's width is 0.71 eV. By axis, the lowest plasmons are: 3.89 eV across c and none under 8 eV (a zero at 0.53 eV is too damped) along c.", "Up to 8 eV, the mean ε₂ of the transitions between bands has local peaks of 5.9 at 4.6 eV and 2.1 at 7.2 eV. For light polarised across c, the ε₂ of the transitions between bands is already over 1 at 0.3 eV, the lowest energy that is looked at, so no onset is given. It is over 1 at the plasmon, so no clear window, in which it would stay under 1, opens there.", "At 633 nm, depending on the polarisation, it reflects 59% across c and 56% along c, a contrast of 3 points.", "Between 0.5 and 5 eV, a small sphere of it in water absorbs with its most prominent peak at 3.66 eV, where its cross-section for each volume is 90 μm² per μm³ and ε is −1.7 + 3.2i for the polarisation that absorbs most. By 5 eV that cross-section has risen further, to 127. The sphere's plasmon needs ε₁ near −3.5 and a small ε₂.", "From 0.53 eV to 0.98 eV, ε₁ is negative for one polarisation and positive for another, and that is the widest of several such stretches. But to count as hyperbolic it has to be larger in size than ε₂ in both, and no such range is 0.05 eV wide. Within that stretch it comes nearest at 0.68 eV, where ε is −52 + 29i across c and 21 + 34i along c.", "The remaining notes are on the crystal's structure and ground state.", "Another structure of this formula, one from Alexandria in space group Amm2, lies 67 meV per atom below the crystal."]}, "run_times": {"this_property": ["r²SCAN single point with independent-particle optics (4 atoms, 486 k-points, 70 bands, k·p interpolation between the k-points): 45 s on 4 vCPUs (Intel Xeon)."]}}